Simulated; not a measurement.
{"formula": "HfNbN2", "space_group": "Pbcm", "property": "relaxed structure and formation energy", "method": {"name": "r²SCAN", "program": "dft", "known_error": "On compounds other than oxides and halides in our tests, it missed measured formation enthalpies by 0.06 eV per atom and volumes by 1.6% on average. Its competing phases and elements may have used any of our builds. Put on one zero, their energies agreed within 0.13 meV per atom in nine of ten, but about one magnetic run in fifty ended in another state."}, "notes": ["A learned potential took the relaxation's first steps, and DFT finished it. No distortion of lower symmetry was looked for, except any that an order of spins or orbitals brings, so the crystal may be unstable against one.", "The values with spin–orbit coupling rest on a further run, with no atom moved. All the others leave it out.", "The hull is built from a list of measured and predicted phases of these elements, in the same method. Most of those were relaxed by a learned potential and then loosely by DFT, which in a few left the potential's cell as it was.", "In our tests the cohesive energies of 22 transition metals missed by 0.4 eV per atom on average, and a compound carries its elements' errors in proportion.", "The states at the Fermi level are averaged over about 0.1 eV.", "A label such as N1 counts that element's sites, in the structure's order.", "The formation energy is relative to hcp Hf, bcc Nb and N₂ molecules."], "structure": {"cell": {"a": 6.115, "b": 5.288, "c": 5.508}, "sites": [["Hf", "4d", 0.1282, 0.081, 0.25], ["Nb", "4d", 0.38, 0.5857, 0.25], ["N", "4c", 0.3769, 0.25, 0], ["N", "4c", 0.8723, 0.25, 0]], "relaxed_in": "r²SCAN", "before_relaxation": {"source": "a calculated one from the Alexandria database", "space_group": "Pbcm", "cell": {"a": 6.147, "b": 5.323, "c": 5.529}, "sites": [["Hf", "4d", 0.1276, 0.0809, 0.25], ["Nb", "4d", 0.3794, 0.5847, 0.25], ["N", "4c", 0.3756, 0.25, 0], ["N", "4c", 0.8744, 0.25, 0]]}}, "values": {"formation_energy_eV_per_atom": -1.571, "energy_above_hull_meV_per_atom": 57, "cohesive_energy_eV_per_atom": 7.16, "band_gap_eV": 0.0, "states_at_fermi_level_per_eV_per_atom": 0.29, "unenhanced_sommerfeld_coefficient_mJ_per_K2_per_mol_of_atoms": 0.67, "density_g_per_cm3": 11.17, "volume_Å3_per_atom": 11.13, "magnetic_order": "none", "formation_energy_with_spin_orbit_eV_per_atom": -1.569, "band_gap_with_spin_orbit_eV": 0.0, "states_at_fermi_level_with_spin_orbit_per_eV_per_atom": 0.29, "dimensions_of_bonding": 3, "is_polar": false, "nearest_neighbours_Å": {"Nb–N": 2.2, "Hf–N": 2.23}, "neighbours": {"Hf": "6 N (2 at 2.23, 2 at 2.24 and 2 at 2.27 Å), 6 Nb at 3.01 to 3.28 Å and 6 Hf (2 at 3.07 and 4 at 3.28 Å) [HfN₆ trigonal prism]", "Nb": "6 N (2 at 2.20, 2 at 2.24 and 2 at 2.25 Å), 6 Hf at 3.01 to 3.28 Å and 6 Nb (2 at 3.02, 2 at 3.25 and 2 at 3.26 Å) [NbN₆ trigonal prism]", "N1": "4 Nb (2 at 2.20 and 2 at 2.25 Å) and 2 Hf at 2.24 Å", "N2": "4 Hf (2 at 2.23 and 2 at 2.27 Å) and 2 Nb at 2.24 Å"}, "lowest_mixture_of_other_formulas": [{"formula": "HfN", "space_group": "P6_3/mmc", "share_of_atoms": 0.5, "formation_energy_eV_per_atom": -1.918, "structure_is_from": "OQMD"}, {"formula": "NbN", "space_group": "P-62m", "share_of_atoms": 0.5, "formation_energy_eV_per_atom": -1.338, "structure_is_by_analogy": true}], "energy_above_that_mixture_meV_per_atom": 57}, "notes_on_the_results": {"notes": ["Through its 6 N, Hf shares edges with 6 Hf and 6 Nb, and corners with 2 Hf (Hf–N–Hf 180°) and 4 Nb. Through its 6 N, Nb shares edges with 6 Hf and 6 Nb, and corners with 4 Hf and 2 Nb (Nb–N–Nb 179°).", "The HfN in the mixture lies 39 meV per atom below a measured form, which is in space group Fm-3m (COD 1539063).", "Another structure of this formula, one from the Materials Project in space group R-3m, lies 43 meV per atom above the crystal.", "No lower state came from starting with parallel or opposed spins.", "Its electrons could fill whole bands, but these overlap the next by at least 1.25 eV."]}, "run_times": {"relaxation_and_ground_state": ["The learned potential PET-MAD, first guess at the structure, which DFT may not use (16 atoms): 13 s on 4 vCPUs (AMD EPYC).", "r²SCAN single point, 2 runs (16 atoms): 25 s (200 k-points, light settings) and 32 s (54 k-points, spin-polarised) on 4 vCPUs (Intel Xeon).", "r²SCAN single point, 9 runs: from 10 s (16 atoms, 490 k-points) to 29 s (32 atoms, 100 k-points, spin-polarised, light settings) on 16 vCPUs, summing to 2.2 min.", "r²SCAN relaxation, 2 runs (16 atoms): 28 s (216 k-points, 6 steps) and 36 s (490 k-points, 4 steps) on 16 vCPUs (Intel Xeon).", "r²SCAN single point with band energies (16 atoms, 250 k-points, bands at 230 k-points): 13 s on 16 vCPUs (AMD EPYC).", "r²SCAN single point with density of states (16 atoms, 108 k-points, 864-point k-mesh for the density of states): 10 s on 16 vCPUs (AMD EPYC).", "r²SCAN+SOC single point with density of states (16 atoms, 108 k-points, 864-point k-mesh for the density of states): 42 s on 16 vCPUs (AMD EPYC).", "Together these used 75 vCPU-minutes."]}}